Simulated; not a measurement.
{"formula": "Na2Cd(SO4)2", "space_group": "C2/c", "property": "Seebeck coefficient against doping and temperature", "of": {"carriers": "electrons"}, "method": {"name": "Boltzmann equation at a constant relaxation time, on HSE06's bands with spin–orbit coupling, as our own script fitted them to its levels and r²SCAN's", "program": "The DFT code and BoltzTraP2 26.3.1", "known_error": "In our only tests with gaps over 1 eV in r²SCAN, on three oxides and TiCoSb, whose gaps reach 2.2 eV, it fell short of all 14 measured coefficients, typically by a third."}, "notes": ["BoltzTraP2 interpolated the bands from 160 k-points that symmetry leaves distinct, and misses further points near the edges by about 2 meV.", "Each mass is that of one parabolic band with as many electrons and the same conductivity or Seebeck coefficient.", "The values without an axis are for grains of all orientations side by side. In so low a symmetry the axes are the conductivity's principal ones, which are found anew at each doping and temperature.", "While one sign of carrier conducts, the coefficient depends on how the relaxation time changes with energy, and not on its length. The second set of values has scattering in proportion to the density of states, which in doped crystals missed measurements by more, nearly always falling short, and sometimes had the wrong sign.", "The highest power factor is sought among the dopings of 10¹⁷ to 10²¹ per cm³ that give the coefficient the carriers' own sign, and leave the Fermi level within 0.5 eV of the gap.", "Doping only moves the Fermi level in the static crystal's bands, which is crude at 10²¹ per cm³. Phonon drag and polarons are left out, and whether the crystal can be so doped or so heated isn't calculated.", "The remaining notes are on the crystal's structure and ground state.", "The gap in r²SCAN is typically 20 to 30% too narrow, by our tests."], "caution": "Some of these results are doubtful; see the notes after them.", "values": {"net_doping_per_cm3": [1e+18, 1e+19, 1e+20, 1e+21], "seebeck_coefficient_microvolt_per_K": {"300 K": [-419, -227, -76, null], "600 K": [-509, -313, -136, null], "900 K": [-563, -366, -180, null]}, "seebeck_coefficient_with_scattering_by_density_of_states_microvolt_per_K": {"300 K": [-369, -183, -48, null], "600 K": [-459, -264, -95, null], "900 K": [-510, -314, -132, null]}, "seebeck_coefficient_by_axis_microvolt_per_K": {"best conducting": {"300 K": [-420, -228, -76, null], "600 K": [-510, -314, -138, null], "900 K": [-566, -368, -183, null]}, "second": {"300 K": [-419, -227, -76, null], "600 K": [-508, -312, -135, null], "900 K": [-561, -364, -178, null]}, "third": {"300 K": [-418, -226, -75, null], "600 K": [-508, -312, -134, null], "900 K": [-561, -364, -178, null]}}, "conductivity_over_relaxation_time_1e18_per_ohm_m_s": {"300 K": [0.05, 0.5, 4.7, null], "600 K": [0.048, 0.48, 4.6, null], "900 K": [0.046, 0.46, 4.4, null]}, "conductivity_over_relaxation_time_by_axis_1e18_per_ohm_m_s": {"best conducting": {"300 K": [0.06, 0.6, 5.8, null], "600 K": [0.059, 0.58, 5.7, null], "900 K": [0.057, 0.57, 5.5, null]}, "second": {"300 K": [0.045, 0.45, 4.2, null], "600 K": [0.043, 0.43, 4.1, null], "900 K": [0.041, 0.41, 3.9, null]}, "third": {"300 K": [0.044, 0.44, 4.2, null], "600 K": [0.042, 0.42, 4.0, null], "900 K": [0.04, 0.4, 3.8, null]}}, "fermi_level_above_the_conduction_band_bottom_eV": {"300 K": [-0.06, 0.01, 0.13, null], "600 K": [-0.18, -0.05, 0.12, null], "900 K": [-0.31, -0.13, 0.08, null]}, "conductivity_mass_in_electron_masses": {"300 K": [0.57, 0.57, 0.59, null], "600 K": [0.59, 0.59, 0.61, null], "900 K": [0.61, 0.62, 0.64, null]}, "seebeck_mass_in_electron_masses": {"300 K": [0.56, 0.56, 0.56, null], "600 K": [0.56, 0.57, 0.57, null], "900 K": [0.57, 0.57, 0.58, null]}, "highest_power_factor_over_relaxation_time_1e10_W_per_m_K2_s": {"300 K": 3.1, "600 K": 8.5, "900 K": 15}, "doping_at_that_power_factor_per_cm3": {"300 K": 3e+19, "600 K": 1e+20, "900 K": 2e+20}, "seebeck_coefficient_at_that_power_factor_microvolt_per_K": {"300 K": -136, "600 K": -136, "900 K": -140}, "gap_of_these_bands_eV": 5.99}, "structure": {"cell": {"a": 10.005, "b": 8.211, "c": 8.606, "beta": 113.86}, "sites": [["Na", "8f", 0.1379, 0.0551, 0.436], ["Cd", "4e", 0, 0.5657, 0.25], ["S", "8f", 0.1895, 0.2866, 0.1883], ["O", "8f", 0.1157, 0.1283, 0.1336], ["O", "8f", 0.1363, 0.4106, 0.0524], ["O", "8f", 0.1497, 0.2288, 0.7527], ["O", "8f", 0.1587, 0.3461, 0.3348]], "relaxed_in": "r²SCAN", "starting_structure": "a measured one from the Crystallography Open Database"}, "ground_state": {"method": "r²SCAN", "program": "dft", "energy_above_hull_meV_per_atom": 0, "magnetic_order": "none"}, "notes_on_the_results": {"notes": ["The bands are r²SCAN's, corrected by a fit to HSE06's own levels at 36 k-points. Near the edges the fit misses a point that is left out of it by about 2 meV, on average.", "The bands have a gap of 5.99 eV, against a gap of 4.79 eV in r²SCAN with spin–orbit coupling.", "Within 0.3 eV of their bottom, the conduction bands have minima at Γ (one valley).", "A null Seebeck coefficient at one doping is where the Fermi level would lie over 0.5 eV beyond the gap, which wasn't calculated."]}, "run_times": {"this_property": ["r²SCAN+SOC single point with band energies, 6 runs (26 atoms, 32 k-points): from 12 s (bands at 7 k-points) to 63 s (bands at 56 k-points) on 16 vCPUs, summing to 3.5 min.", "Gaussian-process model of a hybrid's correction to the bands, 3 runs: 1 s each on 4 vCPUs (AMD EPYC), summing to 3 s.", "HSE06+SOC single point with band energies, 3 runs (26 atoms, 12 k-points, light settings): from 90 s (bands at 9 k-points) to 3.1 min (bands at 12 k-points) on 32 vCPUs (Intel Xeon), summing to 6.3 min.", "BoltzTraP2, band interpolation and Boltzmann transport (26 atoms, 14 bands, 160 irreducible k-points): 5 s on 4 vCPUs (AMD EPYC).", "BoltzTraP2, band interpolation and search for valleys (26 atoms, 14 bands, 160 irreducible k-points): 2 s on 4 vCPUs (AMD EPYC).", "Together these used 4.3 vCPU-hours."]}}